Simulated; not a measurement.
{"formula": "ZrZnAl4", "space_group": "Cmmm", "property": "Bader charges", "method": {"name": "r²SCAN, with Bader's analysis of the density", "program": "our DFT code", "known_error": "In our tests on over 100 crystals, our DFT code's and VASP's mean charges of an element differed by 0.01 e in the median, and by about 0.3 e at most, in perchlorates, where our DFT code's match a calculation with all the electrons."}, "notes": ["Sites are numbered by element in the order of the structure's list, and are given only where an element's atoms differ by 0.05 e or more.", "A Bader charge is not an oxidation state: in a salt it's usually smaller, and in an alloy it also counts how the atoms share the space.", "Our own script averages the atoms' charges, and gives any maximum of the density on a bond between two like atoms of a non-metal or metalloid to those atoms.", "Electrons between the atoms, as in an electride, count as an atom's unless the density has a maximum there."], "values": {"mean_charges_e": {"Zr": 0.95, "Zn": -0.61, "Al": -0.08}, "charges_of_unlike_sites_e": {"Al1": 0.07, "Al2": -0.23}, "mean_basin_volumes_Å3": {"Zr": 16.1, "Zn": 17.2, "Al": 16.7}}, "structure": {"cell": {"a": 4.096, "b": 12.276, "c": 3.977}, "sites": [["Zr", "2a", 0, 0, 0], ["Zn", "2c", 0.5, 0, 0.5], ["Al", "4i", 0, 0.3333, 0], ["Al", "4j", 0, 0.1708, 0.5]], "relaxed_in": "r²SCAN", "starting_structure": "a calculated one from the Alexandria database"}, "ground_state": {"method": "r²SCAN", "program": "our DFT code", "energy_above_hull_meV_per_atom": 96, "magnetic_order": "none"}, "run_times": {"this_property": ["Our DFT code, r²SCAN single point with Bader charges (6 atoms, 864 k-points): 23 s on 4 vCPUs (Intel Xeon)."]}}